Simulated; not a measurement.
{"reaction": "Mo(acac)3 → Mo(acac)2 + acac", "what": "Loss of acac from tris(acetylacetonato)molybdenum as a radical, in the gas", "ligands": {"acac": "acetylacetonato"}, "about": "Each species is calculated as one uncharged molecule in vacuum, in its lowest form found, whatever its form in a real solid, liquid or vapour. Molecules are chosen to fill series, and some have never been made.", "series": ["Loss of acac from M(acac)3 as a radical, in the gas", "Loss of X from MoX3 as a radical, in the gas"], "method": {"program": "The DFT code, in Gaussian basis sets, with all electrons and scalar relativity (X2C).", "structures": "Shapes, conformers and spins were searched with the learned potential OrbMol-v2. The lowest few of each spin were then relaxed in PBE0-D3(BJ), which also gave the harmonic vibrations. That used x2c-TZVPPall on C and H, and the energies' basis on other atoms.", "energies": "Single points on those structures, each with a search for lower electronic states, in x2c-TZVPPall (quadruple zeta from K on) with added diffuse functions, and with no counterpoise correction. Open shells are unrestricted, and so is a singlet where that lowers it. Each species has the spin that is lowest in ωB97M-V, which is the main method. ωB97M(2) is a double hybrid. Its second-order term can fail badly for a partly filled d shell, above all in the first row.", "thermal_terms": "An ideal gas at 1 bar, of rigid rotors with PBE0-D3(BJ)'s unscaled harmonic vibrations. The entropy of modes under about 100 cm⁻¹ is damped by Grimme's formula. Only one conformer counts, so entropies and free energies of floppy molecules are rough. All the methods share these terms, and the spin–orbit shift.", "charges_and_bond_orders": "Intrinsic charges and spin populations come from the DFT code's own form of intrinsic atomic orbitals, and bond orders are Wiberg–Mayer indices in similar orbitals.", "spin_orbit_coupling": "Its shift is that of self-consistent two-component PBE0, in a triple-zeta basis with spin–orbit core potentials on heavy atoms. A light degenerate radical has its first-order lowering instead, and a free F, Cl or Br atom has its hydride's shift plus that lowering (an atom's from the DFT code's built-in PBE atom)."}, "check_against_measurements": "This reaction counts as unchecked, as the check had too few cases like it. On 30 measured transition metals' bond enthalpies (nearly all to F, Cl or methyl, and none of them to Zr or Hf), ωB97M-V is off by a mean of 18 kJ/mol (4.8%), and passes the marks that were set beforehand.", "check_of_the_search": "Of 139 random reactions that were searched again, with 2.5 times the effort and other random starts, 0 of 263 species and 2 of 32 saddles came out over 4 kJ/mol lower. The largest fall in a barrier was 41 kJ/mol (13%). The reaction enthalpies moved by a mean of 0.1 kJ/mol (0.04%). That leaves out 1 whose repeat hadn't ended.", "products_less_reactants": {"enthalpy_at_298_K_kJ_per_mol": {"ωB97M-V": 398.3, "PBE0-D3(BJ)": 383.9, "r²SCAN-D4": 404.0, "ωB97M(2)": 407.4}, "agreement": "The 4 values agree on its sign. They span 23 kJ/mol, or 6% of ωB97M-V's.", "its_parts_kJ_per_mol": {"ωB97M-V electronic energy": 409.5, "spin–orbit shift": -0.2, "PBE0-D3(BJ) zero-point energy": -12.8, "heating to 298 K": 1.8}, "PBE0-D3(BJ)_entropy_at_298_K_J_per_mol_K": 223, "ωB97M-V_Gibbs_energy_at_1_bar_kJ_per_mol": {"298 K": 332, "500 K": 285, "700 K": 239}, "D3(BJ)_dispersion's_part_of_PBE0's_value_kJ_per_mol": 20.4}, "the_broken_bond_in_PBE0-D3(BJ)": {"ligand": "acac", "binds": "by 2 of its 2 possible donor atoms", "distances_Å": {"Mo–O": [2.068, 2.068]}, "sum_of_those_bonds'_orders": 0.9, "ligand's_intrinsic_charge_e": -0.48, "ligand's_Bader_charge_e": -0.7, "electronic_energy_to_part_the_unrelaxed_fragments_kJ_per_mol": 584, "their_relaxation_afterwards_kJ_per_mol": {"the rest": -131, "the ligand": -59}}, "ceilings_on_the_rate": {"method": "A rough ceiling, as no path was searched: the equilibrium constant, times the rate at which the two products would rejoin if every collision of hard spheres 5 Å across did so, and at most kT/h. A barrier to rejoining, a change of spin or the need to line up makes the real rate lower, perhaps by powers of ten. It's the forward rate alone, in the high-pressure limit, so a small molecule at a reactor's pressure can be far slower, and a surface far faster. The rates aren't checked against measurements, and an error of 10 kJ/mol changes one 8-fold at 300 °C. The methods share their entropies, whose error can be tenfold too, and isn't in the spread.", "200 °C": {"log10_of_the_rate_per_s": {"ωB97M-V": -22.5, "PBE0-D3(BJ)": -20.9, "r²SCAN-D4": -23.1, "ωB97M(2)": -23.5}, "spread_across_methods_in_powers_of_ten": 2.6, "in_ωB97M-V": {"set_by": "the products' parting", "ΔH_kJ_per_mol": 397, "log10_of_the_prefactor_of_exp(−ΔH/RT)_per_s": 21.3}}, "300 °C": {"log10_of_the_rate_per_s": {"ωB97M-V": -14.8, "PBE0-D3(BJ)": -13.5, "r²SCAN-D4": -15.3, "ωB97M(2)": -15.7}, "spread_across_methods_in_powers_of_ten": 2.1, "in_ωB97M-V": {"set_by": "the products' parting", "ΔH_kJ_per_mol": 396, "log10_of_the_prefactor_of_exp(−ΔH/RT)_per_s": 21.3}}, "400 °C": {"log10_of_the_rate_per_s": {"ωB97M-V": -9.4, "PBE0-D3(BJ)": -8.3, "r²SCAN-D4": -9.9, "ωB97M(2)": -10.1}, "spread_across_methods_in_powers_of_ten": 1.8, "in_ωB97M-V": {"set_by": "the products' parting", "ΔH_kJ_per_mol": 395, "log10_of_the_prefactor_of_exp(−ΔH/RT)_per_s": 21.2}}}, "species": [{"species": "Mo(acac)3", "name": "tris(acetylacetonato)molybdenum", "formula": "C15H21MoO6", "spin": "quartet", "⟨S²⟩_in_ωB97M-V": 3.759, "spins_tried": ["doublet", "quartet"], "electronic_energies_of_other_low_spins_over_this_one_kJ_per_mol": {"broken-symmetry doublet (a mixture of spins, with ⟨S²⟩ = 1.67 in ωB97M-V)": {"ωB97M-V": 63.3, "PBE0-D3(BJ)": 57.9, "r²SCAN-D4": 50.7, "ωB97M(2)": 60.3}}, "starts_relaxed": {"by the learned potential": 38, "by DFT, until clearly higher": 2}, "in_PBE0-D3(BJ)": {"bonds_to_the_centre": [{"ligand": "acac", "count": 3, "binds": "by 2 of its 2 possible donor atoms", "distances_Å": {"Mo–O": [2.068, 2.068]}, "sum_of_those_bonds'_orders": 0.9, "ligand's_intrinsic_charge_e": -0.48}], "angles_degrees": {"O–Mo–O": [88, 89, 90, 91, 92, 178, 179]}, "centre's_charge_e": {"intrinsic": 1.44, "Bader": 2.11}, "centre's_intrinsic_spin_population": 2.67, "dipole_moment_D": 0.03, "highest_filled_level_eV": -4.91, "orbital_gap_eV": 3.21, "zero_point_energy_kJ_per_mol": 890.7, "entropy_at_298_K_J_per_mol_K": 716, "strongest_harmonic_infrared_bands_[cm⁻¹,km/mol]": [[1446, 515], [1473, 208], [1501, 255], [1573, 1087], [1623, 1403]], "atoms_Å": "Mo 0.000 0.000 0.000; C 1.101 3.856 -1.705; C 1.075 2.369 -1.524; O 0.347 1.957 -0.572; C 1.825 1.562 -2.385; C 1.889 0.166 -2.345; C 2.753 -0.558 -3.331; O 1.268 -0.579 -1.528; H 1.759 4.167 -2.513; H 0.087 4.206 -1.909; H 1.421 4.326 -0.773; H 2.405 2.060 -3.147; H 3.245 0.116 -4.028; H 2.143 -1.275 -3.884; H 3.508 -1.131 -2.788; C 2.849 0.401 3.272; C 1.532 0.440 2.559; O 1.576 0.120 1.333; C 0.382 0.809 3.264; C -0.910 0.881 2.736; C -2.041 1.312 3.618; O -1.236 0.612 1.541; H 3.252 -0.612 3.218; H 3.555 1.055 2.757; H 2.768 0.703 4.314; H 0.503 1.063 4.307; H -2.493 2.215 3.201; H -1.722 1.507 4.640; H -2.812 0.539 3.617; C -1.250 -4.123 0.649; C -1.262 -2.737 0.082; O -0.357 -1.968 0.525; C -2.231 -2.393 -0.865; C -2.357 -1.148 -1.489; C -3.460 -0.931 -2.479; O -1.606 -0.145 -1.294; H -0.294 -4.595 0.412; H -2.060 -4.739 0.265; H -1.318 -4.067 1.737; H -2.944 -3.156 -1.140; H -3.031 -0.609 -3.429; H -4.062 -1.824 -2.636; H -4.101 -0.121 -2.125"}}, {"species": "Mo(acac)2", "name": "bis(acetylacetonato)molybdenum", "formula": "C10H14MoO4", "spin": "quintet", "⟨S²⟩_in_ωB97M-V": 6.008, "spins_tried": ["singlet", "triplet", "quintet"], "electronic_energies_of_other_low_spins_over_this_one_kJ_per_mol": {"broken-symmetry triplet (a mixture of spins, with ⟨S²⟩ = 2.52 in ωB97M-V)": {"ωB97M-V": 75.2, "PBE0-D3(BJ)": 61.5, "r²SCAN-D4": 46.5, "ωB97M(2)": 69.3}, "broken-symmetry singlet (a mixture of spins, with ⟨S²⟩ = 1.41 in ωB97M-V)": {"ωB97M-V": 94.3, "PBE0-D3(BJ)": 85.8, "r²SCAN-D4": 61.7, "ωB97M(2)": 89.2}}, "starts_relaxed": {"by the learned potential": 74, "by DFT, until clearly higher": 5}, "in_PBE0-D3(BJ)": {"bonds_to_the_centre": [{"ligand": "acac", "count": 2, "binds": "by 2 of its 2 possible donor atoms", "distances_Å": {"Mo–O": [2.079, 2.079]}, "sum_of_those_bonds'_orders": 0.87, "ligand's_intrinsic_charge_e": -0.53}], "angles_degrees": {"O–Mo–O": [86, 93, 94, 180]}, "centre's_charge_e": {"intrinsic": 1.04, "Bader": 1.5}, "centre's_intrinsic_spin_population": 3.79, "dipole_moment_D": 0.0, "highest_filled_level_eV": -4.91, "orbital_gap_eV": 3.17, "zero_point_energy_kJ_per_mol": 592.2, "entropy_at_298_K_J_per_mol_K": 566, "strongest_harmonic_infrared_bands_[cm⁻¹,km/mol]": [[1442, 436], [1472, 156], [1494, 141], [1572, 784], [1616, 919]], "atoms_Å": "Mo 0.000 0.000 0.000; C 3.632 2.434 0.160; C 2.542 1.602 -0.442; O 1.672 1.176 0.378; C 2.548 1.354 -1.818; C 1.598 0.598 -2.512; C 1.738 0.420 -3.992; O 0.591 0.026 -1.993; H 3.188 3.297 0.661; H 4.353 2.776 -0.580; H 4.146 1.850 0.926; H 3.355 1.783 -2.394; H 1.800 -0.646 -4.220; H 0.841 0.800 -4.484; H 2.613 0.927 -4.393; C -1.741 -0.426 3.991; C -1.599 -0.602 2.510; O -0.592 -0.028 1.993; C -2.548 -1.358 1.815; C -2.541 -1.604 0.439; C -3.630 -2.436 -0.165; O -1.671 -1.176 -0.381; H -1.802 0.640 4.221; H -2.616 -0.934 4.390; H -0.844 -0.807 4.484; H -3.355 -1.788 2.390; H -4.351 -2.780 0.573; H -4.144 -1.851 -0.931; H -3.185 -3.297 -0.667"}}, {"species": "acac", "name": "the neutral radical of the acetylacetonato ligand", "formula": "C5H7O2", "smiles": "CC(=O)C=C(C)[O]", "spin": "doublet", "⟨S²⟩_in_ωB97M-V": 0.77}], "run_times": ["search over shapes, conformers and spins, with the learned potential OrbMol-v2, 3 runs (14 to 43 atoms): 49 to 665 s each on 4 vCPUs (AMD EPYC).", "PBE0-D3(BJ) relaxations and vibrations, in the DFT code (43 atoms): 1,799 s on 32 vCPUs (AMD EPYC).", "single points in four functionals, with PBE0's charges and bond orders, in the DFT code, 2 runs (43 atoms): 235 to 494 s each on 32 vCPUs (AMD EPYC).", "PBE0-D3(BJ) relaxations and vibrations, in the DFT code (29 atoms): 2,410 s on 16 vCPUs (AMD EPYC).", "single points in four functionals, with PBE0's charges and bond orders, in the DFT code, 3 runs (29 atoms): 150 to 747 s each on 16 vCPUs (AMD EPYC).", "PBE0-D3(BJ) relaxations and vibrations, in the DFT code (14 atoms): 62 s on 4 vCPUs (AMD EPYC).", "single points in four functionals, with PBE0's charges and bond orders, in the DFT code (14 atoms): 60 s on 4 vCPUs (AMD EPYC).", "PBE0 single points without and with spin–orbit coupling, in the DFT code, 2 runs (29 to 43 atoms): 108 to 289 s each on 16 vCPUs (AMD EPYC).", "PBE0 single points without and with spin–orbit coupling, in the DFT code (14 atoms): 97 s on 4 vCPUs (AMD EPYC).", "PBE0-D3(BJ) single points of the two unrelaxed fragments, in the DFT code (29 atoms): 34 s on 16 vCPUs (AMD EPYC)."]}